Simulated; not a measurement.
{"formula": "MnTi2S6", "space_group": "C2/m", "property": "electronic permittivity and Born charges", "method": {"name": "HSE06 perturbation theory, with the ions held, on the structure from r²SCAN+rVV10, in its magnetic order", "program": "dft", "known_error": "In our tests of HSE06 on 15 magnetic insulators, beside four in which it gave no value or didn't finish, the electronic permittivity was typically 6% from the measured one, and no crystal's mean error was much over 10%, except in two compounds of Eu, whose values were 20 and 51% too high, but no tested crystal was made of layers or chains."}, "notes": ["The indices and the reflectance, at normal incidence, hold well below the gap and above the vibrations, and the polarisability is by Clausius and Mossotti's relation. A single permittivity is a mean over directions, and the single index and the reflectance follow from the mean electronic permittivity. The principal indices are listed lowest first, and the birefringence is their spread.", "Tensors have x along a and y in the plane of a and b, and a Born tensor is that of the atom at its site's listed position, with a row for each direction of the field. An element's sites are numbered in the structure's order.", "The structure's stability wasn't tested in HSE06.", "The remaining notes are on the crystal's structure and ground state.", "r²SCAN+rVV10 can choose the wrong magnetic order, or give one to a crystal that really has none."], "caution": "Some of these results are doubtful; see the notes after them.", "values": {"electronic_permittivity": 12.3, "refractive_index": 3.51, "principal_refractive_indices": [2.297, 3.96, 4.004], "birefringence": 1.707, "reflectance_below_the_gap": 0.31, "electronic_polarisability_Å3_per_formula_unit": 33.0, "electronic_permittivity_tensor": [[9.26, 0, 5.06], [0, 16.0, 0], [5.06, 0, 11.7]], "born_charges_e": [{"site": "Mn", "mean": 2.76, "tensor": [[1.67, 0, 1.32], [0, 4.48, 0], [1.58, 0, 2.11]]}, {"site": "Ti", "mean": 5.95, "tensor": [[3.9, 0, 3.56], [0, 8.01, 0], [3.22, 0, 5.94]]}, {"site": "S1", "mean": -2.44, "tensor": [[-1.62, 0, -1.35], [0, -3.42, 0], [-1.4, 0, -2.26]]}, {"site": "S2", "mean": -2.99, "tensor": [[-2.03, 0, -1.68], [0, -4.06, 0], [-1.55, 0, -2.89]]}, {"site": "S3", "mean": -1.9, "tensor": [[-1.08, 0, -1.18], [0, -2.77, 0], [-1.07, 0, -1.84]]}]}, "structure": {"cell": {"a": 15.184, "b": 3.392, "c": 7.105, "beta": 107.03}, "sites": [["Mn", "2a", 0, 0, 0], ["Ti", "4i", 0.3335, 0, 0.6687], ["S", "4i", 0.1615, 0, 0.0872], ["S", "4i", 0.1671, 0, 0.5748], ["S", "4i", 0.4999, 0, 0.771]], "relaxed_in": "r²SCAN+rVV10", "starting_structure": "a calculated one from the Alexandria database"}, "ground_state": {"method": "r²SCAN+rVV10", "program": "dft", "energy_above_hull_meV_per_atom": 23, "magnetic_order": "antiferromagnetic"}, "notes_on_the_results": {"notes": ["Those differ slightly, which adds to the error of any difference between the runs, and can by itself fail a check.", "The field's first k-mesh was too coarse, so HSE06's response is from a finer one.", "Light that passes straight through the layers has indices of 3.960 and 4.004, which differ by 0.044.", "Where the gap without exact exchange is narrow or closed, as it is here, HSE06's electronic permittivity can be far off.", "The remaining notes are on the crystal's structure and ground state.", "Calculated moments can open a gap as narrow as this crystal's in one that is really a metal, as r²SCAN's do in TaSe₂, though a real gap may also be wider."]}, "run_times": {"this_property": ["HSE06 single point (18 atoms, 40 k-points, spin-polarised): 53 s on 16 vCPUs (Intel Xeon).", "HSE06 DFPT permittivity and Born charges with their ground state (18 atoms, 40 k-points, spin-polarised): 2.0 h on 32 vCPUs (Intel Xeon).", "PBEsol+U single point, 12 runs (18 atoms, spin-polarised): from 10 s (24 k-points, light settings) to 33 s (40 k-points) on 4 vCPUs (Intel Xeon), summing to 4.2 min.", "PBEsol+U single point (18 atoms, 324 k-points, spin-polarised): 1.7 min on 16 vCPUs (Intel Xeon).", "PBEsol+U search for the lowest filling of the orbitals, 2 runs (18 atoms, 12 k-points, spin-polarised, light settings): 9 to 34 s each on 4 vCPUs (Intel Xeon).", "PBEsol+U single point with band energies, 2 runs (18 atoms, 324 k-points, spin-polarised): 41 s (bands at 18 k-points) and 69 s (bands at 180 k-points) on 16 vCPUs (Intel Xeon).", "HSE06 DFPT permittivity and Born charges with their ground state (18 atoms, 96 k-points, further k-points of its own for the field's response, spin-polarised): 1.7 h on 32 vCPUs (Intel Xeon).", "Together these used 121 vCPU-hours."]}}